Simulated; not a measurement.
{"title": "Surface group's replacement, on hydroxylated anatase TiO₂(001), with 4.7 terminal OH per nm²: EtSH replaces a surface OH with SEt, releasing H₂O", "sort": "surface group's replacement", "process": "Steps of this sort occur in a surface's treatment before or during atomic layer deposition. These molecules and this surface are one of many combinations that were calculated for comparison, and need not be a working process.", "equation": "OH* + EtSH → SEt* + H₂O", "notation": "A star marks what is bound to the surface.", "surface": "hydroxylated anatase TiO₂(001), with 4.7 terminal OH per nm²", "molecules": ["EtSH, ethanethiol", "H₂O, water"], "series": [{"series": "on several surfaces: EtSH replaces a surface OH with SEt, releasing H₂O", "what_changes": "the surface", "here": "hydroxylated anatase TiO₂(001), with 4.7 terminal OH per nm²"}, {"series": "on hydroxylated anatase TiO₂(001), with 4.7 terminal OH per nm²: HY replaces a surface OH with Y, releasing H₂O", "what_changes": "the molecule HY", "here": "EtSH"}], "method": {"slab": "The slab was cut from the bulk crystal, with 4 trilayers, of which the lowest 2 are held. Split water has opened every third row of its Ti–O–Ti bridges, at places that were sought with the learned potential PET-MAD and ranked in r²SCAN+rVV10. Its back has the same ending, which is held too. The cell has r²SCAN+rVV10's own lattice constants. The spacing of the opened rows is this cell's, and the slab leaves out the real clean face's reconstruction. One OH in six gives no hydrogen bond. For this record DFT relaxed all but the 63 held atoms of the slab's 126 (Ti₃₆H₁₂O₇₈), in a periodic cell of 11.33 by 11.33 Å at 90° (1.28 nm²) that is 27.5 Å high.", "dft": "Plane-wave PAW DFT in our DFT code, with a cutoff of 540 eV (around which the plane waves fade out), a 2×2 mesh of k-points shifted from Γ by 0.5 and 0.5 of a step, Gaussian smearing of 0.01 eV and a dipole correction. Each gas is one molecule in a box, at the same cutoff. Structures were converged on r²SCAN+rVV10's own forces, to 0.03 eV/Å unless a doubt says otherwise, by our optimiser, in which a learned potential only chooses the next point. Each energy is then a single point with a search for lower electronic states, magnetic ones included. The values in HSE06-D3(BJ), rev-vdW-DF2, RPBE and ωB97M-V are such single points on r²SCAN+rVV10's structures, and not those methods' own minima or saddles. RPBE has no dispersion term, so can put a state that dispersion binds, as it does a large adsorbed molecule, far too high.", "search": "Paths were searched with the potential PET-MAD (PET-MAD-S 1.6, learned from r²SCAN without spin), with D3(BJ) added. From 4 choices of reacting atoms it relaxed 224 poses with the bonds half made, tried to climb from 32 of them to saddles, and drove the bonds from 20 other starts, and found 47 paths, repeats included. The choices were of these sorts: in place of an OH bonded to one Ti, with the molecule's hydrogen going straight to the OH; in place of an OH bonded to one Ti, with the molecule's proton passed on by an OH bonded to one Ti. A second learned potential made 180 further searches for saddles and relaxed 200 poses of the adsorbed gas. 9 of the lowest paths were then tried in DFT. The record gives one that runs downhill from the gas if there is one, and otherwise the lowest, preferring those without side reactions. Each saddle has a negative curvature in DFT, and was followed down on both sides. A lower path, or another reaction altogether, may exist. Any barrier between the gas and the path's start wasn't searched for in DFT.", "zero_point_terms": "They are harmonic, from the vibrations of 16 atoms at and around the reacting bonds, with all the others held. Each is for r²SCAN+rVV10's own states, and needn't suit a method whose value is between others.", "warnings": "The optimiser's points go through the program's interface for dynamics, which can warn of a trajectory's energy whenever the search jumps to an unrelated structure. A real change of electronic state at a given structure shows against its single point, and is then listed as a doubt."}, "known_errors": ["This sort of step hasn't been checked against measurements. Where 17 of our saddles' energies from the gas were set against experiments, mostly for small molecules on silicon and metals, r²SCAN+rVV10 was off by 0.38 eV on average (70% of their mean size), and too low in 16. On the same structures the error was 0.30 eV (55%) in rev-vdW-DF2, 0.28 eV (51%) in RPBE.", "In 97 random steps of this kind, searched with one potential, a second search with twice the tries found a path more than 0.1 eV lower, or one with no barrier, in 16, where barriers averaged 0.9 eV. Three slower ones hadn't ended, and neither search can find a mechanism that wasn't among its routes.", "On our structures, mostly of non-metals, VASP's single points repeated 133 of r²SCAN+rVV10's barriers to 0.008 eV on average (1% of their mean size), and 159 reaction energies to 0.012 eV (1%). A finer k-mesh moved such values by under 0.01 eV on average (under 1%), and by 0.17 eV at most.", "Energies are electronic ones, extrapolated to no smearing, with no zero-point, thermal or entropy terms and no spin–orbit coupling. They hold for this slab and coverage, and the slab's size wasn't varied for this case."], "doubts": ["Some of these results are doubtful; see the notes after them."], "reacting_bonds": {"site_and_mechanism": "in place of an OH bonded to one Ti, with the molecule's hydrogen going straight to the OH", "bonds_to_form": ["H135–O119", "Ti108–S129"], "bonds_to_break": ["S129–H135"], "bonds_free_to_break_or_stay": ["Ti108–O119"]}, "outcome": "One saddle was found on the path. The path's largest rise is from the adsorbed complex to the products apart.", "values": [{"quantity": "barrier", "definition": "The energy of the saddle less that of the adsorbed complex. The path itself starts 0.38 eV above the latter, and no barrier between those two was calculated.", "eV": {"r²SCAN+rVV10": 0.75, "HSE06-D3(BJ)": 0.95, "rev-vdW-DF2": 0.8, "RPBE": 1.03, "ωB97M-V": 0.94}, "agreement": "The slab's 4 methods with dispersion span 0.20 eV, or 27% of r²SCAN+rVV10's value.", "zero_point_term_to_add_eV": {"r²SCAN+rVV10": -0.08}}, {"quantity": "saddle's energy from the gas", "definition": "The energy of the saddle less that of the reactants apart. It's negative where the saddle lies below the gas's level.", "eV": {"r²SCAN+rVV10": 0.07, "HSE06-D3(BJ)": 0.19, "rev-vdW-DF2": 0.24, "RPBE": 1.26, "ωB97M-V": 0.29}, "agreement": "The slab's 4 methods with dispersion agree on the sign, and span 0.22 eV. RPBE, without dispersion, has the same sign as r²SCAN+rVV10.", "zero_point_term_to_add_eV": {"r²SCAN+rVV10": -0.02}}, {"quantity": "reverse barrier", "definition": "The energy of the saddle less that of the path's end.", "eV": {"r²SCAN+rVV10": 0.2, "HSE06-D3(BJ)": 0.26, "rev-vdW-DF2": 0.18, "RPBE": 0.23, "ωB97M-V": 0.31}, "agreement": "The slab's 4 methods with dispersion span 0.13 eV, or 65% of r²SCAN+rVV10's value.", "zero_point_term_to_add_eV": {"r²SCAN+rVV10": -0.15}}, {"quantity": "largest rise", "definition": "Each method's own largest rise from one state to a later one, between the reactants and the products, among the states that it calculated. In r²SCAN+rVV10 it's from the adsorbed complex to the products apart.", "eV": {"r²SCAN+rVV10": 1.0, "HSE06-D3(BJ)": 0.95, "rev-vdW-DF2": 0.9, "RPBE": 1.26, "ωB97M-V": 1.05}, "agreement": "The slab's 4 methods with dispersion span 0.15 eV, or 15% of r²SCAN+rVV10's value.", "zero_point_term_to_add_eV": {"r²SCAN+rVV10": -0.04}}, {"quantity": "adsorption energy", "definition": "The energy of the adsorbed complex less that of the reactants apart. It's negative where the gas binds, before it reacts. Only places near the reacting sites were searched.", "eV": {"r²SCAN+rVV10": -0.68, "HSE06-D3(BJ)": -0.76, "rev-vdW-DF2": -0.56, "RPBE": 0.23, "ωB97M-V": -0.65}, "agreement": "The slab's 4 methods with dispersion agree on the sign, and span 0.20 eV, or 29% of r²SCAN+rVV10's value. RPBE, without dispersion, has the opposite sign to r²SCAN+rVV10.", "zero_point_term_to_add_eV": {"r²SCAN+rVV10": 0.06}}, {"quantity": "reaction energy", "definition": "The energy of the products apart less that of the reactants apart. It's negative where the step releases energy. The surface after was relaxed from this path's end, and may not be in its lowest form.", "eV": {"r²SCAN+rVV10": 0.32, "HSE06-D3(BJ)": 0.18, "rev-vdW-DF2": 0.33, "RPBE": 0.63, "ωB97M-V": 0.41}, "agreement": "The slab's 4 methods with dispersion agree on the sign, and span 0.23 eV, or 72% of r²SCAN+rVV10's value. RPBE, without dispersion, has the same sign as r²SCAN+rVV10.", "zero_point_term_to_add_eV": {"r²SCAN+rVV10": 0.02}}, {"quantity": "reaction energy before anything leaves", "definition": "The energy of the path's end less that of the reactants apart.", "eV": {"r²SCAN+rVV10": -0.13, "HSE06-D3(BJ)": -0.07, "rev-vdW-DF2": 0.06, "RPBE": 1.03, "ωB97M-V": -0.02}, "agreement": "The slab's 4 methods with dispersion disagree on the sign, and span 0.19 eV, or 146% of r²SCAN+rVV10's value. RPBE, without dispersion, has the opposite sign to r²SCAN+rVV10.", "zero_point_term_to_add_eV": {"r²SCAN+rVV10": 0.13}}, {"quantity": "desorption energy of what leaves", "definition": "The energy of the products apart less that of the path's end. It includes the surface's relaxation afterwards, and no barrier to it was searched for.", "eV": {"r²SCAN+rVV10": 0.45, "HSE06-D3(BJ)": 0.26, "rev-vdW-DF2": 0.27, "RPBE": -0.4, "ωB97M-V": 0.43}, "agreement": "The slab's 4 methods with dispersion agree on the sign, and span 0.19 eV, or 42% of r²SCAN+rVV10's value. RPBE, without dispersion, has the opposite sign to r²SCAN+rVV10.", "zero_point_term_to_add_eV": {"r²SCAN+rVV10": -0.11}}], "rate_constants": {"about": "log₁₀ of rates in s⁻¹ over one saddle at one site, by harmonic transition-state theory. Each takes its method's energies, and r²SCAN+rVV10's quantum vibrations of the atoms that the zero-point terms cover, with those under 50 cm⁻¹ raised to that. The spread is that of the methods with dispersion. It isn't the whole error, since tunnelling, other paths, anharmonic motion and the other atoms' entropy are left out. None is given where a barrier is too low for the theory, or from a molecule that the method binds by under 3kT. They haven't been checked against measurements, and aren't rates of growth or etching.", "tables": [{"of": "From the gas over the saddle. It's for a free site and an ideal gas at 1 Torr, and holds while adsorbed molecules mostly desorb again. None is given where they would mostly fill the site. The products lie above this saddle, so the whole step can be far slower.", "rates": [{"celsius": 100, "log10_per_second": {"r²SCAN+rVV10": -0.5, "HSE06-D3(BJ)": -2.1, "rev-vdW-DF2": -2.7, "RPBE": -16.6, "ωB97M-V": -3.5}, "spread_in_decades": 3.0}, {"celsius": 200, "log10_per_second": {"r²SCAN+rVV10": -0.2, "HSE06-D3(BJ)": -1.4, "rev-vdW-DF2": -2.0, "RPBE": -12.9, "ωB97M-V": -2.6}, "spread_in_decades": 2.4}, {"celsius": 300, "log10_per_second": {"r²SCAN+rVV10": 0.0, "HSE06-D3(BJ)": -1.0, "rev-vdW-DF2": -1.5, "RPBE": -10.5, "ωB97M-V": -1.9}, "spread_in_decades": 1.9}, {"celsius": 400, "log10_per_second": {"r²SCAN+rVV10": 0.2, "HSE06-D3(BJ)": -0.7, "rev-vdW-DF2": -1.1, "RPBE": -8.7, "ωB97M-V": -1.5}, "spread_in_decades": 1.7}]}, {"of": "From the adsorbed complex over the saddle. The molecule can desorb instead, so this doesn't rank gases by how readily they react. The products lie above this saddle, so the whole step can be far slower.", "rates": [{"celsius": 100, "log10_per_second": {"r²SCAN+rVV10": 3.4, "HSE06-D3(BJ)": 0.8, "rev-vdW-DF2": 2.7, "RPBE": null, "ωB97M-V": 0.9}, "spread_in_decades": 2.6}, {"celsius": 200, "log10_per_second": {"r²SCAN+rVV10": 5.4, "HSE06-D3(BJ)": 3.3, "rev-vdW-DF2": 4.8, "RPBE": null, "ωB97M-V": 3.4}, "spread_in_decades": 2.1}, {"celsius": 300, "log10_per_second": {"r²SCAN+rVV10": 6.7, "HSE06-D3(BJ)": 5.0, "rev-vdW-DF2": 6.2, "RPBE": null, "ωB97M-V": 5.0}, "spread_in_decades": 1.7}, {"celsius": 400, "log10_per_second": {"r²SCAN+rVV10": 7.6, "HSE06-D3(BJ)": 6.1, "rev-vdW-DF2": 7.2, "RPBE": null, "ωB97M-V": 6.2}, "spread_in_decades": 1.5}]}, {"of": "Backwards from the path's end over the saddle. The molecule can desorb instead, so this doesn't rank gases by how readily they react.", "rates": [{"celsius": 100, "log10_per_second": {"r²SCAN+rVV10": 11.8, "HSE06-D3(BJ)": 11.0, "rev-vdW-DF2": null, "RPBE": null, "ωB97M-V": 10.3}}, {"celsius": 200, "log10_per_second": {"r²SCAN+rVV10": 12.0, "HSE06-D3(BJ)": 11.3, "rev-vdW-DF2": null, "RPBE": null, "ωB97M-V": 10.8}}, {"celsius": 300, "log10_per_second": {"r²SCAN+rVV10": 12.1, "HSE06-D3(BJ)": 11.6, "rev-vdW-DF2": null, "RPBE": null, "ωB97M-V": 11.1}}, {"celsius": 400, "log10_per_second": {"r²SCAN+rVV10": 12.2, "HSE06-D3(BJ)": null, "rev-vdW-DF2": null, "RPBE": null, "ωB97M-V": 11.4}}]}]}, "notes": ["A separate search over sites and conformers found no product of this equation alone that lies more than 0.05 eV below this path's."], "states": {"about": "All of these are r²SCAN+rVV10's, unless a key names another method. An atom's number is its place in the cell, and a bonded neighbour is any atom within about 1.3 times the sum of the covalent radii, which at a saddle can be a mere contact. Energies count from the surface before the step, with any arriving gas far away. An imaginary wavenumber is from DFT's curvature along a direction that the optimiser's model gave, so its size is a lower limit. Stiff vibrations are the harmonic ones above 1300 cm⁻¹, of the atoms around the reacting bonds alone. A slab's gap and edges are those of the whole thin slab at its k-points, surface states and underside included, so they aren't the material's own. Those points omit Γ, so they can overstate even the slab's gap, and serve only to compare states. Where a molecule has no bound empty level, its LUMO is a state of its box. The dipole is the whole cell's, and is positive where its positive end is on top.", "in_order": [{"state": "the surface before the step", "is": "a minimum", "lengths_Å": {"Ti108–O119": 1.75}, "stiff_vibrations_per_cm": [3099], "bonded_neighbours_Å": {"Ti108": "O119 1.75, O112 1.81, O96 1.97, O97 1.99, O90 2.03", "O119": "H122 0.99, Ti108 1.75"}, "bader_charges_e": {"Ti108": 2.31, "O119": -1.13}, "gap_eV": {"r²SCAN+rVV10": 3.1, "HSE06-D3(BJ)": 4.25}, "band_edges_from_the_vacuum_eV": {"r²SCAN+rVV10": {"highest_filled": -8.0, "lowest_empty": -4.9}, "HSE06-D3(BJ)": {"highest_filled": -8.79, "lowest_empty": -4.54}}, "dipole_e_Å": 0.01}, {"state": "the arriving gas", "is": "a molecule of C₂H₆S", "lengths_Å": {"S129–H135": 1.34}, "bonded_neighbours_Å": {"S129": "H135 1.34, C128 1.82", "H135": "S129 1.34"}, "bader_charges_e": {"S129": 0.0, "H135": -0.06}, "homo_lumo_gap_eV": {"r²SCAN+rVV10": 5.41, "HSE06-D3(BJ)": 5.79}}, {"state": "the adsorbed complex", "is": "a minimum off the path, the lowest that was found with the gas whole, which may lie at another site", "energy_eV": -0.68, "lengths_Å": {"S129–H135": 1.35, "S129–Ti100": 2.72, "S129–O109": 2.81}, "bonded_neighbours_Å": {"Ti100": "O113 1.82, O109 1.88, O94 1.91, O91 1.95, O83 1.98, S129 2.72", "O109": "Ti106 1.73, Ti100 1.88", "S129": "H135 1.35, C128 1.82, Ti100 2.72", "H135": "S129 1.35"}, "bader_charges_e": {"Ti100": 2.32, "O109": -1.08, "S129": -0.02, "H135": 0.01, "sum over the atoms from the gas": 0.13}, "gap_eV": {"r²SCAN+rVV10": 2.44, "HSE06-D3(BJ)": 3.38}, "dipole_e_Å": 0.35, "other_bonds_since_the_reactants": "Ti100–S129 formed"}, {"state": "the path's start", "is": "a minimum", "energy_eV": -0.3, "lengths_Å": {"H135–O119": 2.47, "Ti108–S129": 2.64, "S129–H135": 1.35, "Ti108–O119": 2.05}, "other_bonds_since_the_reactants": "Ti104–O119 formed"}, {"state": "the saddle", "is": "a saddle", "energy_eV": 0.07, "lengths_Å": {"H135–O119": 1.31, "Ti108–S129": 2.49, "S129–H135": 1.56, "Ti108–O119": 2.41}, "angles_deg": {"S129–H135–O119": 152, "Ti108–O119–H135": 72, "H135–S129–Ti108": 66, "O119–Ti108–S129": 69}, "imaginary_wavenumber_per_cm": 745, "bonded_neighbours_Å": {"Ti108": "O112 1.76, O96 1.92, O90 1.98, O97 1.98, O119 2.41, S129 2.49", "O119": "H122 0.97, Ti104 2.11, Ti108 2.41", "S129": "H135 1.56, C128 1.84, Ti108 2.49", "H135": "S129 1.56"}, "bader_charges_e": {"Ti108": 2.26, "O119": -1.22, "S129": -0.41, "H135": 0.41}, "gap_eV": {"r²SCAN+rVV10": 2.2, "HSE06-D3(BJ)": 3.17}, "dipole_e_Å": 0.24, "other_bonds_since_the_reactants": "Ti104–O119 formed"}, {"state": "the path's end", "is": "a minimum", "energy_eV": -0.13, "lengths_Å": {"H135–O119": 0.99, "Ti108–S129": 2.35, "S129–H135": 2.17, "Ti108–O119": 2.37}, "bonded_neighbours_Å": {"Ti108": "O112 1.77, O96 1.92, O97 2.02, O90 2.08, O119 2.37, S129 2.35", "O119": "H122 0.97, H135 0.99, Ti104 2.26, Ti108 2.37", "S129": "C128 1.84, Ti108 2.35", "H135": "O119 0.99"}, "bader_charges_e": {"Ti108": 2.22, "O119": -1.24, "S129": -0.51, "H135": 0.63}, "gap_eV": {"r²SCAN+rVV10": 1.5, "HSE06-D3(BJ)": 2.34}, "dipole_e_Å": 0.16, "other_bonds_since_the_reactants": "Ti104–O119 formed"}, {"state": "the surface after the step", "is": "a minimum", "lengths_Å": {"Ti108–S129": 2.33}, "bonded_neighbours_Å": {"Ti108": "O112 1.76, O96 1.94, O97 1.96, O90 2.03, S129 2.33", "S129": "C128 1.84, Ti108 2.33"}, "bader_charges_e": {"Ti108": 2.2, "S129": -0.51}, "gap_eV": {"r²SCAN+rVV10": 1.8, "HSE06-D3(BJ)": 2.66}, "band_edges_from_the_vacuum_eV": {"r²SCAN+rVV10": {"highest_filled": -6.61, "lowest_empty": -4.81}, "HSE06-D3(BJ)": {"highest_filled": -7.12, "lowest_empty": -4.46}}, "dipole_e_Å": 0.07}, {"state": "the leaving gas", "is": "a molecule of H₂O", "lengths_Å": {"H135–O119": 0.96}, "stiff_vibrations_per_cm": [1641, 3812, 3915], "bonded_neighbours_Å": {"O119": "H135 0.96, H122 0.96", "H135": "O119 0.96"}, "bader_charges_e": {"O119": -1.14, "H135": 0.57}, "homo_lumo_gap_eV": {"r²SCAN+rVV10": 7.22, "HSE06-D3(BJ)": 7.97}}]}, "structures": {"about": "Positions in Å of the reacting groups and the atoms that hold them, with the vacuum along +z. The slab is periodic in its plane, so two bonded atoms may be printed a cell apart. The minima and saddles are r²SCAN+rVV10's.", "the path's start": "O90 7.54 5.73 13.52; O96 9.45 5.65 15.11; O97 5.61 5.70 15.14; Ti104 7.61 1.56 15.62; Ti108 7.59 5.80 15.46; O112 7.50 7.59 15.92; O119 7.32 3.77 15.59; H122 6.36 3.72 15.56; C127 5.86 4.38 19.31; C128 6.38 5.65 18.66; S129 8.10 5.44 18.03; H130 4.84 4.56 19.68; H131 5.81 3.57 18.59; H132 6.49 4.08 20.14; H133 5.74 5.96 17.84; H134 6.44 6.48 19.37; H135 8.07 4.09 17.93", "the saddle": "O90 7.53 5.70 13.54; O96 9.43 5.73 15.12; O97 5.63 5.70 15.18; Ti104 7.62 1.54 15.62; Ti108 7.57 6.00 15.50; O112 7.50 7.70 15.96; O119 7.29 3.62 15.70; H122 6.33 3.68 15.61; C127 5.80 4.34 19.32; C128 6.35 5.58 18.65; S129 7.97 5.25 17.85; H130 4.85 4.58 19.80; H131 5.63 3.54 18.61; H132 6.49 3.98 20.09; H133 5.65 5.97 17.90; H134 6.54 6.38 19.36; H135 7.56 4.10 16.89", "the path's end": "O90 7.54 5.68 13.54; O96 9.43 5.75 15.13; O97 5.64 5.73 15.15; Ti104 7.60 1.43 15.57; Ti108 7.59 6.02 15.60; O112 7.51 7.75 16.00; O119 7.28 3.67 15.59; H122 6.38 3.77 15.24; C127 5.82 6.10 19.86; C128 6.49 6.67 18.63; S129 7.60 5.41 17.87; H130 5.19 6.86 20.32; H131 5.19 5.25 19.61; H132 6.56 5.78 20.60; H133 5.75 6.97 17.89; H134 7.11 7.53 18.86; H135 7.16 3.72 16.58"}, "notes_on_the_results": {"doubts": ["In the adsorbed complex, from which the barrier counts, the gas is bonded to Ti100 and not to the reacting site. It binds there by 0.68 eV in r²SCAN+rVV10, so much of that value may be its release, and not the reaction's own barrier."]}, "run_times": ["search for the step's paths with the learned potential PET-MAD and D3(BJ) (135 atoms): 3,949 s on 16 vCPUs (Intel Xeon).", "first guesses at the step's saddles with the learned potential PET-MAD and D3(BJ) (135 atoms): 497 s on 16 vCPUs (AMD EPYC).", "searches for saddles and their ends with a learned potential, and not DFT, 3 runs (135 atoms): 39 to 421 s each on one shared H100.", "turning groups about their bonds, with no energies: 2 s on 4 vCPUs (AMD EPYC).", "relaxations with a learned potential, and not DFT, 2 runs (132 to 135 atoms): 48 to 61 s each on one shared H100.", "checks of the proposed structures with the learned potential PET-MAD and D3(BJ), 2 runs (135 atoms): 48 to 376 s each on 8 vCPUs (AMD EPYC).", "r²SCAN+rVV10 relaxation in our DFT code, with the learned potential PET-MAD choosing the steps, 11 runs (126 to 135 atoms): 74 to 1,632 s each on 16 vCPUs (AMD EPYC, Intel Xeon).", "r²SCAN+rVV10 single point in our DFT code, with a search for lower electronic states, 14 runs (126 to 135 atoms): 207 to 1,351 s each on 16 vCPUs (AMD EPYC, Intel Xeon).", "r²SCAN+rVV10 relaxation of a molecule in our DFT code, with the learned potential PET-MAD choosing the steps, 2 runs (3 to 9 atoms): 11 to 17 s each on 8 vCPUs (AMD EPYC).", "r²SCAN+rVV10 single point of a molecule in our DFT code, with a search for lower electronic states, 2 runs (3 to 9 atoms): 15 to 19 s each on 8 vCPUs (AMD EPYC).", "r²SCAN+rVV10 search for saddles and their ends in our DFT code, with the learned potential PET-MAD choosing the steps (135 atoms): 2,932 s on 16 vCPUs (AMD EPYC).", "search for the lowest product with the learned potential PET-MAD and D3(BJ) (135 atoms): 575 s on 16 vCPUs (AMD EPYC).", "rev-vdW-DF2 single point of a molecule in our DFT code, with a search for lower electronic states, 2 runs (3 to 9 atoms): 14 to 19 s each on 8 vCPUs (AMD EPYC).", "RPBE single point of a molecule in our DFT code, with a search for lower electronic states, 2 runs (3 to 9 atoms): 10 to 13 s each on 8 vCPUs (AMD EPYC, Intel Xeon).", "HSE06-D3(BJ) single point of a molecule in our DFT code, with a search for lower electronic states, 2 runs (3 to 9 atoms): 16 to 27 s each on 8 vCPUs (AMD EPYC, Intel Xeon).", "ωB97M-V single point of a molecule in our DFT code, with a search for lower electronic states, 2 runs (3 to 9 atoms): 43 to 75 s each on 8 vCPUs (AMD EPYC).", "rev-vdW-DF2 single point in our DFT code, with a search for lower electronic states (126 atoms): 97 s on 16 vCPUs (AMD EPYC).", "RPBE single point in our DFT code, with a search for lower electronic states (126 atoms): 88 s on 16 vCPUs (AMD EPYC).", "HSE06-D3(BJ) single point in our DFT code, with a search for lower electronic states (126 atoms): 38 s on one H200.", "ωB97M-V single point in our DFT code, with a search for lower electronic states (126 atoms): 80 s on one H200.", "rev-vdW-DF2 single points on 4 structures in our DFT code, with a search for lower electronic states (135 atoms): 989 s on 16 vCPUs (Intel Xeon).", "RPBE single points on 4 structures in our DFT code, with a search for lower electronic states (135 atoms): 598 s on 16 vCPUs (AMD EPYC).", "HSE06-D3(BJ) single points on 4 structures in our DFT code, with a search for lower electronic states (135 atoms): 9,560 s on 16 vCPUs (Intel Xeon 6975P-C).", "ωB97M-V single points on 4 structures in our DFT code, with a search for lower electronic states (135 atoms): 399 s on one H100.", "r²SCAN+rVV10 force constants by finite differences in our DFT code, 5 runs (126 to 135 atoms): 685 to 5,304 s each on 16 vCPUs (AMD EPYC, Intel Xeon, Intel Xeon 6975P-C).", "r²SCAN+rVV10 force constants by finite differences in our DFT code, 2 runs (3 to 9 atoms): 50 to 168 s each on 8 vCPUs (AMD EPYC)."]}